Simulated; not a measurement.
{"formula": "Ti3PdPt2In2Al", "space_group": "Amm2", "property": "altermagnetism and spin splitting", "method": {"name": "r²SCAN", "program": "dft", "known_error": "Its classing of a given order agreed with a second analysis for all 137 antiferromagnets in our tests, so it is as sure as the calculated order and structure."}, "notes": ["The values leave out spin–orbit coupling.", "The remaining notes are on the crystal's structure and ground state.", "r²SCAN can give a metal moments that are too large, or that the real one lacks, and can choose the wrong order."], "caution": "The crystal's structure or ground state is in some doubt; see the notes after the results.", "structure": {"cell": {"a": 3.102, "b": 12.978, "c": 7.532}, "sites": [["Ti", "2a", 0, 0, 0], ["Ti", "4d", 0, 0.1909, 0.413], ["Pd", "2a", 0, 0, 0.582], ["Pt", "4e", 0.5, 0.1621, 0.1152], ["In", "4e", 0.5, 0.1399, 0.7495], ["Al", "2b", 0.5, 0, 0.3204]], "relaxed_in": "r²SCAN", "starting_structure": "a calculated one from the Open Quantum Materials Database"}, "values": {"is_altermagnet": false, "largest_spin_moment_within_a_sphere_μB": 0.56}, "ground_state": {"method": "r²SCAN", "program": "dft", "energy_above_hull_meV_per_atom": 30, "magnetic_order": "antiferromagnetic", "kind_of_order_is_decided_in_this_method": false}, "notes_on_the_results": {"notes": ["In the calculated order, spins are parallel out to 3.10 Å, and opposed in all of the Ti1–Ti2 pairs at 3.98 Å and in none at 4.06 Å. An element's sites are numbered as they come in the structure. The real crystal's pattern can be another.", "It isn't an altermagnet, since a translation takes one spin's atoms to the other's, which makes the two spins' bands the same at every k-point. None of the orders that were searched is one.", "The remaining notes are on the crystal's structure and ground state.", "The magnetic order is undecided, since the lowest states are too close to rank with confidence."]}}